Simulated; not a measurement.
{"formula": "RbAtBr2", "space_group": "R-3m", "property": "refractive index and optical absorption", "method": {"name": "r²SCAN with spin–orbit coupling, by independent particles, with the shift that would give HSE06's gap without the coupling, and without excitons, local fields or phonons", "program": "dft", "known_error": "In our tests it missed 15 measured gaps of compounds of Tl, Pb or Bi by 0.4 eV on average, mostly too low, and eight refractive indices were 4% too high."}, "notes": ["Each transition is smeared by 0.1 eV, which limits how well an onset is placed.", "The remaining notes are on the crystal's structure and ground state.", "Nearly all the compounds of At from which the hull is built are copies of like elements' compounds, so a missing competing phase is likelier than usual.", "Spin–orbit coupling, left out unless a result names it, is strong in At. In our r²SCAN tests it raised four astatides' formation energies by 0.2 eV per At atom, lowered KAtF₄'s by as much, and narrowed the astatides' gaps by up to 0.9 eV.", "The gap of a halide in r²SCAN+rVV10 is typically 25 to 35% too narrow, by our tests.", "With spin–orbit coupling a gap in r²SCAN+rVV10 is usually too narrow, so it needn't be nearer the real one than the gap without."], "values": {"refractive_index_at_long_wavelengths": 1.73, "electronic_permittivity": 3.0, "refractive_index_at_589_nm": 1.81, "refractive_index_at_589_nm_by_polarisation": {"across c": 1.56, "along c": 2.21}, "birefringence_at_long_wavelengths": 0.529, "birefringence_at_589_nm": 0.649, "abbe_number": null, "onset_of_direct_absorption_at_1_per_μm_eV": 2.81, "onset_above_band_gap_eV": 0.51, "onset_of_direct_absorption_at_10_per_μm_eV": 4.22, "direct_absorption_at_589_nm_per_μm": 0, "efficiency_of_an_ideal_solar_cell_0.5_μm_thick_by_direct_absorption_percent": 5.0}, "structure": {"cell": {"a": 5.377, "c": 25.15}, "sites": [["Rb", "3a", 0, 0, 0], ["At", "3b", 0, 0, 0.5], ["Br", "6c", 0, 0, 0.3891]], "relaxed_in": "r²SCAN+rVV10", "starting_structure": "a guess, made by putting other elements into another crystal's structure, with its cell estimated from like compounds, by learned potentials and a fit to DFT's volumes"}, "ground_state": {"method": "r²SCAN+rVV10", "program": "dft", "energy_above_hull_meV_per_atom": 63, "magnetic_order": "none"}, "notes_on_the_results": {"notes": ["Every transition is moved up by 0.70 eV, which without the coupling would make the least direct gap 2.91 eV, as in HSE06. The coupling narrows r²SCAN's least direct gap by 0.45 eV, to 1.76 eV, which the shift makes 2.46 eV. It narrows r²SCAN's band gap by 0.43 eV, and the same change turns the 2.73 eV in HSE06 into 2.31 eV.", "Direct absorption that is under 1 per μm, but can still matter in a thick piece, begins at the least direct gap of 2.46 eV.", "Some polarisation reaches 1 per μm at 2.77 eV, and at 2.87 eV all of them do, a spread of 0.09 eV. By axis, it is first reached at 2.87 eV across c and 2.77 eV along c.", "Up to 9 eV, the mean ε₂, smoothed by 0.1 eV, has peaks of 0.44 at 3.0 eV and 7.2 at 4.8 eV.", "The mean index rises by 0.0787 from 656 to 486 nm, for an Abbe number of 10.3, which doesn't count, since the crystal absorbs at or near those wavelengths.", "Sunlight (AM1.5G) offers 8.9 mA/cm² above the band gap of 2.31 eV, of which a film 500 nm thick on a mirror, with no reflection at its front, absorbs 2.8 by direct transitions. With only the radiative loss of a perfect absorber with that gap, a film's efficiency would be 5.0%.", "Without the coupling, by the same functional and shift, absorption would reach 1 per μm at 3.20 eV, which is 0.47 eV above its band gap of 2.73 eV; the spread between polarisations would be 0.14 eV; the index at 589 nm would be 1.83; the Abbe number would be 12.4; a film's efficiency would be 2.8%."]}, "run_times": {"this_property": ["r²SCAN single point, 2 runs (4 atoms): 4 s (49 k-points) and 7 s (196 k-points) on 4 vCPUs (Intel Xeon).", "r²SCAN single point with band energies, 2 runs (4 atoms, 49 k-points): 4 s (bands at 6 k-points) and 9 s (bands at 35 k-points) on 4 vCPUs.", "HSE06 single point with band energies (4 atoms, 49 k-points, bands at 3 k-points): 15 s on 16 vCPUs (Intel Xeon).", "r²SCAN+SOC single point with band energies (4 atoms, 49 k-points, with a search for the band edges over many further k-points): 20 s on 16 vCPUs (Intel Xeon).", "r²SCAN+SOC single point with independent-particle optics (4 atoms, 64 k-points, 8,000-point k-mesh for the optics, 70 empty bands): 17 min on 16 vCPUs (Intel Xeon).", "r²SCAN single point with independent-particle optics (4 atoms, 64 k-points, 8,000-point k-mesh for the optics, 35 empty bands): 86 s on 16 vCPUs (Intel Xeon).", "r²SCAN single point with independent-particle optics (4 atoms, 108 k-points, 35 empty bands, k·p interpolation between the k-points): 2.6 min on 4 vCPUs (Intel Xeon).", "Together these used 5.2 vCPU-hours."]}}